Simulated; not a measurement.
{"material": "Hf₅Si₃ on GaN(10-10)", "family": "contacts to nitride semiconductors", "design": {"semiconductor": "GaN", "face": "(10-10)", "contact": "Hf5Si3"}, "name": "Hf₅Si₃ on GaN(10-10)", "semiconductor": "GaN", "semiconductor_face": "(10-10)", "contact": "Hf5Si3", "contact_structure": "Mn₅Si₃ type", "contact_space_group": "P6_3/mcm", "spin": "none, so any magnetic order is left out", "terminating_element": null, "segregated_element": null, "method": "Periodic cells of alternating semiconductor and contact, each with two interfaces and its own orientation of the contact, which takes the strain. The learned potential PET-MAD chose each cell's endings and arrangement. Our DFT code then relaxed all but the semiconductor's middle in r²SCAN (PAW, 480 eV). A barrier joins r²SCAN's Fermi level to the bulk's HSE06 band edges through the electrostatic potential in that middle, with spin–orbit coupling in the valence edge. It and the interface energy are means of the cell's two interfaces. The interface energy is against the bulk semiconductor and the strained contact, whose strain energy is the learned potential's, at the chemical potentials given, which are in the middle of any range that is left free, and against the pure element for any added atoms. That with no reservoir has each cell at the potentials that favour it least, of those that the two crystals allow. A relaxation has settled once its forces are under 0.12 eV/Å and the next step promises under 0.03 eV, or once they are under 0.35 eV/Å and two steps have gained under 0.03 eV.", "check_against_measurements": {"summary": "This method failed its comparison with measurements on such contacts. Against published electron barriers of 13 contacts on GaN and AlN, it was 1.16 eV off (root mean square), though studies of n-type and p-type layers differ by more than that among themselves. Within one study, the difference between two contacts was 1.00 eV off, which is worse than the 0.42 eV of predicting none. AlGaN₂, BN, most compounds and interface energies are unchecked. That comparison came before the search was made to favour stoichiometric faces, and a rerun of most of its cases was still worse than predicting none. The calculated gaps of GaN and AlN are 3.15 and 5.61 eV, against a measured 3.43 (Liu et al., MRS Proceedings) and 6.02 (Physical Review B 82, 075208, 2010). So these values are this method's, and aren't known to be a real contact's.", "properties": {}}, "notes": ["with one cell, the barrier is that of the arrangement found, and another search could give a different one", "every interface is clean and at 0 K; the search lets the outer 3 to 4 Å of each crystal mix, which for a reactive metal can take up most or all of the contact, as that may be only 11 Å thick", "the search is short and can miss the lowest arrangement, and the barriers have no image lowering or band bending", "the k-mesh is shifted to leave out the zone's centre, so states at a band's very edge aren't sampled; a negative barrier means that the Fermi level lies in the band, and its size is rough", "VASP supplied the band edges' small steps from the k-mesh to the true extrema, and the spin–orbit shift", "in choosing the cells, any more or less N than a stoichiometric face has was priced at whichever end of the semiconductor's range of chemical potentials favours it least"], "electron_barrier_eV": 0.87, "hole_barrier_eV": 2.29, "hse06_band_gap_eV": 3.15, "interface_energy_J_per_m2": 0.96, "interface_energy_with_no_reservoir_J_per_m2": 1.11, "values_are": "means over the cells", "cells_without_a_result": 0, "barrier_standard_error_eV": 0.27, "barrier_standard_error_is": "from the 0.27 eV by which such a contact's cells usually scatter", "chemical_potentials_against_the_elements_eV": {"Ga": -0.65, "N": -0.65, "Hf": -0.63, "Si": -1.05}, "cells": [{"contact_face": "(11-20)", "contact_strains_percent": [-5.3, -6.3], "area_angstrom2": 66.2, "formula": "Ga64Hf32N64Si18", "electron_barrier_eV": 0.87, "hole_barrier_eV": 2.29, "interface_energy_J_per_m2": 0.96, "rough_electron_barriers_at_the_semiconductors_upper_and_lower_faces_from_the_field_in_its_middle_eV": [0.98, 0.75], "k_mesh": [6, 2, 1], "largest_force_eV_per_angstrom": 0.046, "relaxation_settled": true, "thickest_mixed_layer_angstrom": 0.0, "contact_atoms": 50, "contact_atoms_over_3.6_angstrom_from_the_semiconductors": 29, "structure_from_the_learned_potential": {"lattice_angstrom": [[0.0, 5.194, 0.0], [-12.754, 0.0, 0.0], [-4.774, 2.547, 36.011]], "species": ["Hf", "Hf", "Si", "Si", "Si", "Hf", "Hf", "Si", "Si", "Si", "Hf", "Hf", "Hf", "Hf", "Ga", "N", "N", "N", "N", "Ga", "Ga", "Ga", "Ga", "N", "N", "N", "Ga", "Ga", "Ga", "N", "N", "N", "Ga", "Ga", "N", "N", "Ga", "Ga", "Ga", "Ga", "N", "N", "Ga", "Ga", "N", "N", "N", "N", "N", "N", "Ga", "Ga", "Ga", "Ga", "Ga", "N", "Ga", "N", "Ga", "N", "Ga", "N", "Ga", "N", "Ga", "N", "Ga", "N", "Ga", "N", "Ga", "N", "Ga", "N", "Ga", "N", "Ga", "N", "Ga", "N", "Ga", "N", "Ga", "N", "Ga", "N", "Ga", "N", "Ga", "N", "Ga", "N", "Ga", "N", "Ga", "N", "Ga", "N", "Ga", "N", "Ga", "N", "Ga", "N", "Ga", "N", "Ga", "N", "Ga", "N", "Ga", "N", "Ga", "N", "Ga", "N", "Ga", "N", "N", "N", "N", "N", "Ga", "Ga", "Ga", "Ga", "Ga", "Ga", "Ga", "N", "N", "N", "Ga", "N", "N", "N", "N", "N", "Ga", "Ga", "Ga", "Ga", "Hf", "Hf", "Hf", "Hf", "Hf", "Hf", "Si", "Si", "Si", "Hf", "Hf", "Si", "Si", "Hf", "Hf", "Si", "Hf", "Hf", "Hf", "Hf", "Si", "Hf", "Hf", "Si", "Si", "Hf", "Hf", "Si", "Si", "Hf", "Hf", "Si", "Hf", "Hf", "Hf", "Hf"], "cartesian_positions_angstrom": [[-9.566, 3.271, -16.154], [-6.382, 3.265, -16.143], [-1.599, 0.66, -15.679], [-10.502, 0.684, -15.304], [-5.451, 0.683, -15.301], [-7.976, 0.626, -15.27], [-1.597, 3.26, -14.862], [-11.713, 3.278, -14.377], [-4.23, 3.273, -14.372], [-7.979, 3.176, -14.182], [-3.206, 0.583, -13.448], [-12.739, 0.581, -13.448], [-6.28, 4.811, -12.918], [-9.664, 4.82, -12.916], [-1.594, 2.82, -12.116], [-1.596, 0.816, -12.048], [-7.97, 0.487, -11.891], [-11.202, 0.654, -11.944], [-4.743, 0.646, -11.942], [-10.798, 2.553, -11.917], [-5.145, 2.545, -11.914], [-7.957, 2.47, -11.837], [-1.595, 0.062, -10.229], [-1.595, 3.291, -10.229], [-11.171, 3.219, -10.099], [-4.773, 3.216, -10.099], [-11.2, 5.175, -10.086], [-4.743, 5.172, -10.085], [-7.971, 5.126, -10.009], [-7.972, 3.172, -10.012], [-0.033, 0.647, -9.224], [-3.157, 0.647, -9.224], [-0.031, 2.6, -9.233], [-3.158, 2.6, -9.233], [-9.588, 0.605, -9.178], [-6.354, 0.604, -9.177], [-9.59, 2.56, -9.125], [-6.353, 2.56, -9.123], [-0.018, 5.194, -7.367], [-3.17, 5.194, -7.367], [-0.013, 3.236, -7.392], [-3.176, 3.235, -7.392], [-9.579, 5.176, -7.318], [-6.363, 5.176, -7.317], [-9.574, 3.224, -7.322], [-6.368, 3.224, -7.321], [-11.181, 0.635, -6.443], [-4.762, 0.635, -6.443], [-7.972, 0.628, -6.436], [-1.595, 0.643, -6.443], [-1.594, 2.598, -6.441], [-11.184, 2.591, -6.43], [-4.757, 2.591, -6.43], [-7.971, 2.584, -6.411], [-4.778, -0.0, -4.591], [-4.778, 3.238, -4.604], [-1.594, 0.002, -4.594], [-1.595, 3.239, -4.61], [-11.164, -0.0, -4.591], [-11.164, 3.238, -4.604], [-7.971, -0.003, -4.584], [-7.971, 3.238, -4.593], [-6.377, 2.599, -3.682], [-6.377, 0.642, -3.682], [-3.188, 2.599, -3.682], [-3.188, 0.642, -3.682], [0.0, 2.599, -3.682], [0.0, 0.642, -3.682], [-9.565, 2.599, -3.682], [-9.565, 0.642, -3.682], [-3.188, 0.002, -1.841], [-3.188, 3.239, -1.841], [0.0, 0.002, -1.841], [0.0, 3.239, -1.841], [-9.565, 0.002, -1.841], [-9.565, 3.239, -1.841], [-6.377, 0.002, -1.841], [-6.377, 3.239, -1.841], [-4.783, 2.599, -0.92], [-4.783, 0.642, -0.92], [-1.594, 2.599, -0.92], [-1.594, 0.642, -0.92], [-11.16, 2.599, -0.92], [-11.16, 0.642, -0.92], [-7.971, 2.599, -0.92], [-7.971, 0.642, -0.92], [-1.594, 0.002, 0.92], [-1.594, 3.239, 0.92], [-11.16, 0.002, 0.92], [-11.16, 3.239, 0.92], [-7.971, 0.002, 0.92], [-7.971, 3.239, 0.92], [-4.783, 0.002, 0.92], [-4.783, 3.239, 0.92], [-3.188, 2.599, 1.841], [-3.188, 0.642, 1.841], [0.0, 2.599, 1.841], [0.0, 0.642, 1.841], [-9.565, 2.599, 1.841], [-9.565, 0.642, 1.841], [-6.377, 2.599, 1.841], [-6.377, 0.642, 1.841], [0.0, 0.002, 3.682], [0.0, 3.239, 3.682], [-9.565, 0.002, 3.682], [-9.565, 3.239, 3.682], [-6.377, 0.002, 3.682], [-6.377, 3.239, 3.682], [-3.188, 0.002, 3.682], [-3.188, 3.239, 3.682], [-1.601, 2.597, 4.564], [-1.593, 0.644, 4.616], [-11.152, 2.597, 4.564], [-11.161, 0.644, 4.616], [-7.963, 2.591, 4.585], [-7.969, 0.632, 4.626], [-4.79, 2.591, 4.584], [-4.786, 0.633, 4.625], [-11.132, 3.261, 6.393], [-1.622, 3.26, 6.393], [-4.813, 3.225, 6.425], [-7.939, 3.225, 6.426], [-7.956, 5.181, 6.474], [-4.798, 5.18, 6.473], [-1.595, 5.214, 6.468], [-11.158, 5.215, 6.468], [-12.753, 2.626, 7.209], [-3.213, 2.605, 7.283], [-9.54, 2.607, 7.283], [-3.194, 0.657, 7.388], [-9.561, 0.66, 7.388], [-0.0, 0.7, 7.397], [-6.375, 2.562, 7.38], [-6.377, 0.594, 7.459], [0.001, 3.424, 8.943], [-3.331, 3.322, 9.097], [-9.419, 3.33, 9.096], [-6.37, 3.151, 9.246], [-3.28, 0.159, 9.315], [-9.477, 0.163, 9.316], [0.005, 0.293, 9.363], [-6.364, 5.163, 9.413], [-1.588, 3.124, 10.13], [-11.161, 3.124, 10.13], [-4.693, 2.405, 10.359], [-8.054, 2.413, 10.349], [-11.055, 0.555, 11.883], [-1.682, 0.555, 11.882], [-6.382, 3.307, 12.127], [-10.08, 3.14, 12.554], [-2.669, 3.141, 12.551], [-6.377, 0.671, 12.541], [-12.75, 3.18, 13.012], [-3.957, 0.675, 13.411], [-8.79, 0.664, 13.423], [-7.872, 3.232, 14.207], [-4.875, 3.242, 14.194], [-12.749, 0.594, 13.966], [-2.189, 4.515, 14.954], [-10.584, 1.914, 14.989], [-10.561, 4.512, 14.96], [-2.165, 1.916, 14.986], [-12.751, 3.228, 15.877], [-4.875, 0.635, 15.987], [-7.876, 0.63, 15.996], [-3.864, 3.231, 16.685], [-8.887, 3.226, 16.694], [-12.752, 0.616, 16.861], [-6.374, 3.219, 17.221], [-10.184, 0.61, 17.408], [-2.568, 0.614, 17.402], [-1.561, 3.218, 18.06], [-11.191, 3.212, 18.065], [-6.373, 0.61, 18.182], [-8.48, 4.516, 19.184], [-4.277, 1.918, 19.144], [-4.265, 4.519, 19.183], [-8.47, 1.914, 19.149]]}, "structure_relaxed_in_r2scan": {"lattice_angstrom": [[0.0, 5.194, 0.0], [-12.754, 0.0, 0.0], [-4.783, 2.449, 36.05]], "species": ["Hf", "Hf", "Si", "Si", "Si", "Hf", "Hf", "Si", "Si", "Si", "Hf", "Hf", "Hf", "Hf", "Ga", "N", "N", "N", "N", "Ga", "Ga", "Ga", "Ga", "N", "N", "N", "Ga", "Ga", "Ga", "N", "N", "N", "Ga", "Ga", "N", "N", "Ga", "Ga", "Ga", "Ga", "N", "N", "Ga", "Ga", "N", "N", "N", "N", "N", "N", "Ga", "Ga", "Ga", "Ga", "Ga", "N", "Ga", "N", "Ga", "N", "Ga", "N", "Ga", "N", "Ga", "N", "Ga", "N", "Ga", "N", "Ga", "N", "Ga", "N", "Ga", "N", "Ga", "N", "Ga", "N", "Ga", "N", "Ga", "N", "Ga", "N", "Ga", "N", "Ga", "N", "Ga", "N", "Ga", "N", "Ga", "N", "Ga", "N", "Ga", "N", "Ga", "N", "Ga", "N", "Ga", "N", "Ga", "N", "Ga", "N", "Ga", "N", "Ga", "N", "Ga", "N", "Ga", "N", "N", "N", "N", "N", "Ga", "Ga", "Ga", "Ga", "Ga", "Ga", "Ga", "N", "N", "N", "Ga", "N", "N", "N", "N", "N", "Ga", "Ga", "Ga", "Ga", "Hf", "Hf", "Hf", "Hf", "Hf", "Hf", "Si", "Si", "Si", "Hf", "Hf", "Si", "Si", "Hf", "Hf", "Si", "Hf", "Hf", "Hf", "Hf", "Si", "Hf", "Hf", "Si", "Si", "Hf", "Hf", "Si", "Si", "Hf", "Hf", "Si", "Hf", "Hf", "Hf", "Hf"], "cartesian_positions_angstrom": [[-9.543, 3.276, -16.157], [-6.4, 3.277, -16.157], [-1.594, 0.727, -15.734], [-10.481, 0.668, -15.343], [-5.462, 0.669, -15.343], [-7.971, 0.604, -15.289], [-1.594, 3.326, -14.857], [-11.699, 3.368, -14.35], [-4.243, 3.367, -14.35], [-7.971, 3.191, -14.176], [-3.204, 0.682, -13.434], [-12.739, 0.682, -13.434], [-6.333, 4.886, -12.907], [-9.61, 4.886, -12.907], [-1.594, 2.831, -12.14], [-1.594, 0.788, -12.042], [-7.971, 0.497, -11.806], [-11.203, 0.704, -11.958], [-4.74, 0.704, -11.958], [-10.787, 2.616, -11.936], [-5.156, 2.616, -11.936], [-7.971, 2.488, -11.828], [-1.594, 0.063, -10.23], [-1.594, 3.296, -10.233], [-11.17, 3.243, -10.097], [-4.772, 3.243, -10.097], [-11.188, 5.199, -10.11], [-4.754, 5.198, -10.11], [-7.971, 5.135, -9.972], [-7.971, 3.181, -9.985], [-0.027, 0.66, -9.227], [-3.161, 0.66, -9.228], [-0.03, 2.612, -9.252], [-3.159, 2.612, -9.252], [-9.599, 0.625, -9.154], [-6.344, 0.625, -9.154], [-9.596, 2.578, -9.129], [-6.346, 2.578, -9.129], [-0.018, 5.201, -7.382], [-3.171, 5.201, -7.382], [-0.015, 3.244, -7.392], [-3.174, 3.244, -7.392], [-9.586, 5.187, -7.318], [-6.356, 5.187, -7.318], [-9.578, 3.235, -7.31], [-6.365, 3.235, -7.31], [-11.187, 0.643, -6.435], [-4.756, 0.644, -6.435], [-7.971, 0.636, -6.431], [-1.594, 0.649, -6.446], [-1.594, 2.605, -6.451], [-11.189, 2.599, -6.434], [-4.753, 2.599, -6.435], [-7.971, 2.591, -6.417], [-4.776, 0.002, -4.596], [-4.777, 3.24, -4.598], [-1.594, 0.004, -4.605], [-1.594, 3.24, -4.607], [-11.166, 0.002, -4.596], [-11.165, 3.24, -4.598], [-7.971, -0.0, -4.59], [-7.971, 3.24, -4.587], [-6.377, 2.599, -3.682], [-6.377, 0.642, -3.682], [-3.188, 2.599, -3.682], [-3.188, 0.642, -3.682], [0.0, 2.599, -3.682], [0.0, 0.642, -3.682], [-9.565, 2.599, -3.682], [-9.565, 0.642, -3.682], [-3.188, 0.002, -1.841], [-3.188, 3.239, -1.841], [0.0, 0.002, -1.841], [0.0, 3.239, -1.841], [-9.565, 0.002, -1.841], [-9.565, 3.239, -1.841], [-6.377, 0.002, -1.841], [-6.377, 3.239, -1.841], [-4.783, 2.599, -0.92], [-4.783, 0.642, -0.92], [-1.594, 2.599, -0.92], [-1.594, 0.642, -0.92], [-11.16, 2.599, -0.92], [-11.16, 0.642, -0.92], [-7.971, 2.599, -0.92], [-7.971, 0.642, -0.92], [-1.594, 0.002, 0.92], [-1.594, 3.239, 0.92], [-11.16, 0.002, 0.92], [-11.16, 3.239, 0.92], [-7.971, 0.002, 0.92], [-7.971, 3.239, 0.92], [-4.783, 0.002, 0.92], [-4.783, 3.239, 0.92], [-3.188, 2.599, 1.841], [-3.188, 0.642, 1.841], [0.0, 2.599, 1.841], [0.0, 0.642, 1.841], [-9.565, 2.599, 1.841], [-9.565, 0.642, 1.841], [-6.377, 2.599, 1.841], [-6.377, 0.642, 1.841], [0.0, 0.002, 3.682], [0.0, 3.239, 3.682], [-9.565, 0.002, 3.682], [-9.565, 3.239, 3.682], [-6.377, 0.002, 3.682], [-6.377, 3.239, 3.682], [-3.188, 0.002, 3.682], [-3.188, 3.239, 3.682], [-1.601, 2.596, 4.571], [-1.592, 0.644, 4.611], [-11.152, 2.596, 4.571], [-11.161, 0.644, 4.611], [-7.965, 2.592, 4.59], [-7.97, 0.635, 4.618], [-4.788, 2.592, 4.59], [-4.784, 0.635, 4.618], [-11.134, 3.259, 6.387], [-1.62, 3.259, 6.387], [-4.808, 3.23, 6.417], [-7.945, 3.23, 6.417], [-7.968, 5.183, 6.477], [-4.785, 5.182, 6.477], [-1.596, 5.21, 6.473], [-11.158, 5.21, 6.473], [-12.754, 2.615, 7.212], [-3.212, 2.604, 7.294], [-9.542, 2.605, 7.293], [-3.187, 0.656, 7.393], [-9.567, 0.658, 7.394], [0.0, 0.687, 7.4], [-6.376, 2.565, 7.367], [-6.377, 0.595, 7.432], [0.001, 3.376, 8.949], [-3.32, 3.315, 9.096], [-9.434, 3.317, 9.095], [-6.376, 3.141, 9.216], [-3.225, 0.148, 9.343], [-9.532, 0.151, 9.344], [-0.001, 0.234, 9.361], [-6.373, 5.157, 9.351], [-1.598, 3.066, 10.145], [-11.155, 3.068, 10.145], [-4.709, 2.378, 10.368], [-8.042, 2.385, 10.364], [-11.084, 0.498, 11.895], [-1.669, 0.497, 11.894], [-6.377, 3.097, 12.191], [-10.086, 3.081, 12.544], [-2.668, 3.078, 12.543], [-6.379, 0.481, 12.408], [-12.754, 3.141, 13.048], [-4.011, 0.632, 13.45], [-8.744, 0.63, 13.454], [-7.888, 3.196, 14.229], [-4.866, 3.197, 14.228], [-12.754, 0.556, 13.989], [-2.194, 4.469, 14.947], [-10.575, 1.866, 15.006], [-10.561, 4.469, 14.948], [-2.18, 1.866, 15.006], [-12.754, 3.189, 15.895], [-4.869, 0.588, 16.047], [-7.887, 0.588, 16.049], [-3.864, 3.194, 16.711], [-8.891, 3.193, 16.712], [-12.754, 0.578, 16.895], [-6.377, 3.169, 17.248], [-10.189, 0.559, 17.43], [-2.566, 0.559, 17.43], [-1.571, 3.159, 18.077], [-11.184, 3.16, 18.077], [-6.377, 0.547, 18.249], [-8.515, 4.473, 19.265], [-4.277, 1.877, 19.163], [-4.24, 4.473, 19.264], [-8.478, 1.877, 19.163]]}}], "notes_on_the_results": {"notes": ["the search could add or remove atoms at the chemical potentials given, as if from a reservoir, and the interface energy includes what that gained; had the two crystals been their only source, with pure elements left over, the same cells would give 1.11 J/m², or less if those elements reacted in turn"]}, "run_times": ["structure search with the learned potential PET-MAD (178 atoms): 1,429 s on 16 vCPUs (AMD EPYC).", "r²SCAN relaxation in our DFT code (178 atoms): 599 s on 16 vCPUs (AMD EPYC).", "r²SCAN single point in our DFT code (178 atoms): 1,681 s on 16 vCPUs (AMD EPYC)."]}